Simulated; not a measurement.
{"formula": "Li5FeO4", "space_group": "Pbca", "property": "relaxed structure and formation energy", "method": {"name": "r²SCAN+U (U = 2.5 eV on Fe)", "program": "dft", "known_error": "On oxides and halides with a U in our tests, it missed measured formation enthalpies by 0.03 eV per atom and volumes by 1% on average. Its competing phases and elements may have used any of our builds. Put on one zero, their energies agreed within 0.13 meV per atom in nine of ten, but about one magnetic run in fifty ended in another state."}, "notes": ["A learned potential took the relaxation's first steps, and DFT finished it. No distortion of lower symmetry was looked for, except any that an order of spins or orbitals brings, so the crystal may be unstable against one.", "The hull is built from a list of measured and predicted phases of these elements, in the same method. Most of those were relaxed by a learned potential and then loosely by DFT, which in a few left the potential's cell as it was.", "The energies of the metals with a U, and of O₂, F₂ and Cl₂, each have a shift that is fitted to measured formation enthalpies.", "A label such as Li1 counts that element's sites, in the structure's order.", "The formation energy is relative to bcc Li, Fe's fitted energy and O₂'s fitted energy.", "In our tests on oxides, the gap in r²SCAN with a U missed measured ones by 0.5 eV on average, and was about as often too wide as too narrow.", "r²SCAN+U can choose the wrong magnetic order, or give one to a crystal that really has none."], "values": {"formation_energy_eV_per_atom": -2.015, "energy_above_hull_meV_per_atom": 0, "band_gap_eV": 3.39, "gap_is_direct": true, "least_direct_gap_eV": 3.39, "density_g_per_cm3": 2.69, "volume_Å3_per_atom": 9.54, "magnetic_order": "antiferromagnetic", "kind_of_order_is_decided_in_this_method": true, "net_moment_μB_per_formula_unit": 0.0, "dimensions_of_bonding": 3, "is_polar": false, "nearest_neighbours_Å": {"Fe–O": 1.88, "Li–O": 1.9}, "neighbours": {"Li1, Li2, Li3, Li4 and Li5": "4 O at 1.90 to 2.13 Å [LiO₄, with angles of 92 to 129°]", "Fe": "4 O (1 at 1.88, 1 at 1.89 and 2 at 1.90 Å) [FeO₄, with angles of 102 to 123°]", "O1, O2, O3 and O4": "1 Fe at 1.88 to 1.90 Å and 5 Li at 1.90 to 2.13 Å"}, "shortest_distances_of_other_pairs_Å": {"Li–Li": 2.43, "Li–Fe": 2.52}, "lowest_mixture_of_other_formulas": [{"formula": "Li2O", "space_group": "Fm-3m", "share_of_atoms": 0.6, "formation_energy_eV_per_atom": -2.031, "structure_is_from": "the Materials Project"}, {"formula": "LiFeO2", "space_group": "I4_1/amd", "share_of_atoms": 0.4, "formation_energy_eV_per_atom": -1.949, "structure_is_from": "the Materials Project"}], "energy_above_that_mixture_meV_per_atom": -16}, "measured": ["Measured at an unlisted temperature: a = 9.159 Å, b = 9.218 Å and c = 9.213 Å (Luge and Hoppe, Zeitschrift für anorganische und allgemeine Chemie 513, 141, 1984; COD 1542046). The relaxed volume is 1.9% smaller. In the measured cell, the relaxed fractional coordinates put every atom within 0.04 Å of its measured place.", "Measured: volume 9.72 Å³/atom (diffraction)."], "structure": {"cell": {"a": 9.114, "b": 9.153, "c": 9.146}, "sites": [["Li", "8c", 0.1034, 0.1559, 0.1176], ["Li", "8c", 0.1079, 0.647, 0.872], ["Li", "8c", 0.1239, 0.1205, 0.8537], ["Li", "8c", 0.1424, 0.6075, 0.6104], ["Li", "8c", 0.1621, 0.1187, 0.3899], ["Fe", "8c", 0.1184, 0.6151, 0.146], ["O", "8c", 0.0009, 0.743, 0.0318], ["O", "8c", 0.0178, 0.0034, 0.2484], ["O", "8c", 0.242, 0.7463, 0.2477], ["O", "8c", 0.2466, 0.5335, 0.0047]], "relaxed_in": "r²SCAN+U (U = 2.5 eV on Fe)", "before_relaxation": {"source": "a measured one from the Crystallography Open Database", "space_group": "Pbca", "cell": {"a": 9.159, "b": 9.218, "c": 9.213}, "sites": [["Li", "8c", 0.1014, 0.1592, 0.1167], ["Li", "8c", 0.1046, 0.6475, 0.8709], ["Li", "8c", 0.1269, 0.1199, 0.8511], ["Li", "8c", 0.1422, 0.6061, 0.6122], ["Li", "8c", 0.1634, 0.1195, 0.3897], ["Fe", "8c", 0.1175, 0.6169, 0.1455], ["O", "8c", 0.0006, 0.7431, 0.032], ["O", "8c", 0.0146, 0.0045, 0.2493], ["O", "8c", 0.2401, 0.7457, 0.2483], ["O", "8c", 0.2452, 0.534, 0.0069]]}}, "notes_on_the_results": {"notes": ["The lowest orders that were compared lie within 1 meV per magnetic atom of each other, so in this method the crystal would order only below about 10 K, if at all, unless other pairs of spins couple more strongly.", "Through their 4 O, Li1, Li2, Li4 and Li5 each share edges with 3 Li and 1 Fe, and corners with 10 Li (Li–O–Li 86 to 176°) and 2 Fe. Through its 4 O, Li3 shares edges with 4 Li, and corners with 8 Li (Li–O–Li 96 to 171°) and 4 Fe. Through its 4 O, Fe shares edges with 4 Li, and corners with 12 Li.", "Another structure of this formula, one built by analogy in space group Aea2, lies 17 meV per atom above the crystal.", "The relaxed crystal is itself among the listed phases, one from the Materials Project, and the Materials Project or the COD lists a sample in its space group.", "Occupations of the d shells' natural orbitals, out of 1 for each spin, with U = 2.5 eV on Fe: Fe, majority 1.00 × 2, 0.99 × 3 and minority 0.24, 0.23, 0.21, 0.14, 0.13.", "The band gap is direct, at Γ. The conduction bands are as low at the zone-boundary point k = (0.5, 0, 0), to within 0.01 eV. Here k is in the reciprocal axes of the conventional cell."]}, "run_times": {"relaxation_and_ground_state": ["The learned potential PET-OMat, first guess at the structure, which DFT may not use (80 atoms): 14 s on 4 vCPUs (AMD EPYC).", "r²SCAN+U single point, 39 runs: from 13 s (80 atoms, 3×3×3 k-mesh, spin-polarised, light settings) to 70 s (80 atoms, 54 k-points, spin-polarised) on 16 vCPUs (AMD EPYC), summing to 24 min.", "r²SCAN+U relaxation (80 atoms, 3×3×3 k-mesh, spin-polarised, 5 steps): 44 s on 16 vCPUs (AMD EPYC).", "r²SCAN+U single point with band energies, 2 runs (80 atoms, 54 k-points, spin-polarised): 98 s (bands at 22 k-points) and 2.1 min (bands at 43 k-points) on 16 vCPUs (AMD EPYC).", "Together these used 7.5 vCPU-hours."]}}